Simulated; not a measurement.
{"formula": "C6H2O2F4", "space_group": "P2_1/c", "property": "relaxed structure and formation energy", "method": {"name": "r²SCAN+rVV10", "program": "dft", "known_error": "On molecular and organic crystals with hydrogen in our tests, none with a Hubbard U, it put 14 formation energies 0.1 eV per atom below their measured enthalpies, and made volumes 5% too small, on average. Its competing phases and elements may have used any of our builds. Put on one zero, their energies agreed within 0.13 meV per atom in nine of ten, but about one magnetic run in fifty ended in another state."}, "notes": ["The hull is built from a list of measured and predicted phases of these elements, in the same method. Most of those were relaxed by a learned potential and then loosely by DFT, which in a few left the potential's cell as it was.", "The cohesive energy is relative to free atoms, and not to free molecules.", "A label such as C1 counts that element's sites, in the structure's order.", "The formation energy is relative to graphite, H₂ molecules, O₂ molecules and F₂ molecules.", "In a crystal of molecules, the gap in r²SCAN+rVV10 was typically 35 to 45% narrower than by G₀W₀ in our tests."], "structure": {"cell": {"a": 6.48, "b": 4.697, "c": 9.803, "beta": 108.09}, "sites": [["C", "4e", 0.0655, 0.1992, 0.1062], ["C", "4e", 0.1479, 0.695, 0.4814], ["C", "4e", 0.2182, 0.005, 0.0904], ["H", "4e", 0.4658, 0.1795, 0.2306], ["O", "4e", 0.4269, 0, 0.1768], ["F", "4e", 0.1275, 0.1076, 0.7117], ["F", "4e", 0.2887, 0.6141, 0.9607]], "relaxed_in": "r²SCAN+rVV10", "before_relaxation": {"source": "a measured one from the Crystallography Open Database", "space_group": "P2_1/c", "cell": {"a": 6.553, "b": 4.885, "c": 10.24, "beta": 109.51}, "sites": [["C", "4e", 0.0582, 0.1912, 0.1027], ["C", "4e", 0.1506, 0.6834, 0.4887], ["C", "4e", 0.2129, 0.0083, 0.0933], ["H", "4e", 0.446, 0.158, 0.227], ["O", "4e", 0.4195, 0.0043, 0.1838], ["F", "4e", 0.1133, 0.1213, 0.7045], ["F", "4e", 0.2948, 0.6334, 0.9759]]}}, "values": {"formation_energy_eV_per_atom": -0.822, "energy_above_hull_meV_per_atom": 317, "cohesive_energy_eV_per_atom": 5.12, "band_gap_eV": 3.22, "gap_is_direct": false, "least_direct_gap_eV": 3.29, "density_g_per_cm3": 2.13, "volume_Å3_per_atom": 10.13, "magnetic_order": "none", "dimensions_of_bonding": 0, "is_polar": false, "nearest_neighbours_Å": {"H–O": 0.98, "C–F": 1.34, "C–O": 1.35}, "neighbours": {"C1 and C2": "1 F at 1.34 Å and 2 C at 1.38 to 1.39 Å", "C3": "1 O at 1.35 Å and 2 C at 1.39 Å", "H": "1 O at 0.98 Å, facing 1 O at 1.78 Å (O–H···O 172°)", "O": "1 H at 0.98 Å and 1 C at 1.35 Å", "F1 and F2": "1 C at 1.34 Å"}, "lowest_mixture_of_other_formulas": [{"formula": "C", "share_of_atoms": 0.321}, {"formula": "HF", "space_group": "Cmc2_1", "share_of_atoms": 0.286, "formation_energy_eV_per_atom": -1.678, "structure_is_from": "our own calculations"}, {"formula": "CO2", "space_group": "Pa-3", "share_of_atoms": 0.214, "formation_energy_eV_per_atom": -1.384, "structure_is_from": "the Materials Project"}, {"formula": "CF4", "space_group": "C2/c", "share_of_atoms": 0.179, "formation_energy_eV_per_atom": -2.036, "structure_is_from": "the Materials Project"}], "energy_above_that_mixture_meV_per_atom": 317}, "measured": ["Measured at 298 K: a = 6.553 Å, b = 4.885 Å, c = 10.240 Å and β = 109.51° (Thalladi et al., Acta Crystallographica B, 1999; COD 2105533). The relaxed volume is 8.2% smaller. In the measured cell, the relaxed fractional coordinates put every atom within 0.18 Å of its measured place."], "notes_on_the_results": {"notes": ["DFT reaches this structure both by itself and after a learned potential has taken the relaxation's first steps. No distortion of lower symmetry was looked for, except any that an order of spins or orbitals brings, so the crystal may be unstable against one.", "Its volume ends 8% smaller than in the measured structure from which it began. The calculation leaves out thermal and zero-point expansion.", "The strongest bonds, judged by their lengths, form separate C₆H₂O₂F₄ groups, and the shortest contact between those is H–O at 1.78 Å. Between atoms other than H it is O–O at 2.76 Å.", "No other structure of this formula was found to lie lower.", "No moments survive from a start with parallel spins.", "The band gap is indirect, from a point near k = (0, 0.4, 0) to Γ. The least direct gap lies at Γ. Here k is in the reciprocal axes of the conventional cell."]}, "run_times": {"relaxation_and_ground_state": ["The learned potential PET-MAD, first guess at the structure, which DFT may not use (28 atoms): 20 s on 4 vCPUs (AMD EPYC).", "r²SCAN+rVV10 single point, 2 runs (28 atoms, 36 k-points, spin-polarised): 8 s each on 16 vCPUs (AMD EPYC).", "r²SCAN+rVV10 relaxation, 5 runs (28 atoms): from 8 s (36 k-points, 2 steps) to 19 s (36 k-points, 13 steps) on 16 vCPUs (AMD EPYC), summing to 60 s.", "r²SCAN+rVV10 single point with band energies, 2 runs (28 atoms, 36 k-points): 9 s (bands at 29 k-points) and 12 s (bands at 97 k-points) on 16 vCPUs (AMD EPYC).", "Together these used 27 vCPU-minutes."]}}